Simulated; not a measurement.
{"formula": "Sr2MnSbSe5", "space_group": "Cmc2_1", "property": "electric field gradients and quadrupole couplings", "method": {"name": "r²SCAN+rVV10", "program": "dft", "known_error": "In our tests on 74 crystals, none a known magnet or with a U, 83 quadrupole couplings lay typically 10% from the measured ones, but small ones can be far off, and in four salts with nearly degenerate d orbitals Fe's Mössbauer splittings were mostly 1.6 to 3 times too large."}, "notes": ["The gradients are for atoms at rest. Vzz is the tensor's principal value of largest size. A coupling is the size of eQVzz/h, for the isotope's tabulated quadrupole moment Q (Stone, IAEA, INDC(NDS)-0833, 2021). A site's number counts its element's sites in the structure's order.", "Spin–orbit coupling is left out, which can move the gradients at and beside Sb. In our tests it moved some heavy elements' by next to nothing, and Bi's in Bi₂Se₃ by over half.", "The gradients are those of the magnetic state, whose order, uneven filling of the orbitals or slight distortion can give a site a gradient or an asymmetry that the structure's symmetry forbids. Where it makes a site's atoms differ, the largest is given. An NQR line leaves out the hyperfine field of that order, which would split it.", "The remaining notes are on the crystal's structure and ground state.", "Without a U, r²SCAN+rVV10 can turn an insulating sulfide or selenide with moments into a metal, as r²SCAN did GaV₄S₈ in our tests, though most such metals had no gap in HSE06 either.", "r²SCAN+rVV10 can give a metal moments that are too large, or that the real one lacks, and can choose the wrong order."], "caution": "Some of these results are doubtful; see the notes after them.", "structure": {"cell": {"a": 4.148, "b": 18.08, "c": 12.759}, "sites": [["Sr", "4a", 0, 0.1112, 0], ["Sr", "4a", 0, 0.1264, 0.3562], ["Mn", "4a", 0, 0.4479, 0.2638], ["Sb", "4a", 0, 0.2048, 0.6544], ["Se", "4a", 0, 0.026, 0.6688], ["Se", "4a", 0, 0.2853, 0.0049], ["Se", "4a", 0, 0.3138, 0.3166], ["Se", "4a", 0, 0.3493, 0.676], ["Se", "4a", 0, 0.4912, 0.9311]], "relaxed_in": "r²SCAN+rVV10", "starting_structure": "a calculated one from the Alexandria database"}, "values": {"sites": {"Sr1": {"Vzz_1e21_V_per_m2": -3.23, "asymmetry": 0.59, "isotope": "87Sr", "quadrupole_coupling_size_MHz": 23.8, "highest_NQR_line_MHz": 3.86}, "Sr2": {"Vzz_1e21_V_per_m2": 2.88, "asymmetry": 0.67, "isotope": "87Sr", "quadrupole_coupling_size_MHz": 21.2, "highest_NQR_line_MHz": 3.41}, "Mn": {"Vzz_1e21_V_per_m2": 0.84, "asymmetry": 0.37, "isotope": "55Mn", "quadrupole_coupling_size_MHz": 6.72, "highest_NQR_line_MHz": 1.97}, "Sb": {"Vzz_1e21_V_per_m2": -11.1, "asymmetry": 0.0, "Vzz_axis": "towards a neighbouring Se", "isotope": "121Sb", "quadrupole_coupling_size_MHz": 146, "highest_NQR_line_MHz": 43.9}, "Se1": {"Vzz_1e21_V_per_m2": -8.82, "asymmetry": 0.18}, "Se2": {"Vzz_1e21_V_per_m2": -22.3, "asymmetry": 0.19}, "Se3": {"Vzz_1e21_V_per_m2": -9.26, "asymmetry": 0.24}, "Se4": {"Vzz_1e21_V_per_m2": 27.5, "asymmetry": 0.14}, "Se5": {"Vzz_1e21_V_per_m2": 10.1, "asymmetry": 0.32}}}, "ground_state": {"method": "r²SCAN+rVV10", "program": "dft", "energy_above_hull_meV_per_atom": 59, "magnetic_order": "ferromagnetic", "kind_of_order_is_decided_in_this_method": false}, "notes_on_the_results": {"notes": ["Among the atoms of Sb, Vzz lies along 2 different directions.", "By Löwdin's projections, Sb's p orbital along the axis of Vzz holds 0.85 electrons, and the two across it 0.79 each on average. These counts move charge from anions to cations, so they compare only between sites with like neighbours, and to about 0.03 electron. In our tests an imbalance of under 0.2 electron followed the gradient poorly.", "At Sr1, Sr2, Mn, Se1, Se2, Se3, Se4 and Se5, a coarser mesh of k-points may change the gradient by up to a quarter, or by 0.04 × 10²¹ V/m² where it is small.", "The remaining notes are on the crystal's structure and ground state.", "The magnetic order is undecided, since the lowest states are too close to rank with confidence."]}, "run_times": {"this_property": ["r²SCAN+rVV10 single point with electric field gradients, 2 runs (18 atoms, spin-polarised): 2.7 min (180 k-points) and 3.8 min (432 k-points) on 16 vCPUs (AMD EPYC).", "r²SCAN+rVV10 single point (18 atoms, 192 k-points, spin-polarised): 3.0 min on 16 vCPUs (AMD EPYC).", "Together these used 2.5 vCPU-hours."]}}